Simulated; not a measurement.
{"formula": "Zr3Cu2Zn7", "space_group": "R-3m", "property": "orbital make-up of the electronic states", "method": {"name": "r²SCAN, with Löwdin's projections of the states", "program": "our DFT code", "known_error": "In our tests on 61 crystals, our DFT code and VASP agreed within 0.05 eV on a centre and 1 point on a share nine times in ten, but another choice of orbitals often changes a share by 10 to 60% of itself, and typically moves a centre by 0.1 eV, or by 0.3 for an early metal's d and 0.7 for a metal's p."}, "notes": ["Our DFT code projects the states on free atoms' orbitals, made orthogonal by Löwdin's method, and our own script averages over energy, so counts and shares are approximate.", "A shell's centre is the mean energy of the middle 80% of its filled states, over all its element's atoms, and its marks are the means around their 10% and 90% points. Its count includes its share of the bonds, so a formally empty shell has one too.", "In our tests against measurement (in arXiv:1505.05245 and arXiv:2007.11150), r²SCAN put the d states of Zn and Cd 1.6 to 3.2 eV too high.", "Energies are from the Fermi level, and states are counted down to −12 eV, or −17 for Zr 4d and Zn 3d. A shell may have gaps between its marks, so its centre is a mean and needn't be a level. Weight in a distant band can pull a mark far out, and the centre too.", "Densities of states are of both spins, and are converged to about 5%, except beside narrow peaks and in dips. Those at the Fermi level are averaged over about 0.1 eV, so beside a steep edge they take in its tail.", "The rest of the states lies in shells that aren't named, such as most elements' outer s, or in no orbital, as between the atoms. Most metals' empty p shells aren't projected on, so their neighbours' counts and shares take in part of that weight.", "The remaining notes are on the crystal's structure and ground state.", "r²SCAN can give a metal moments that are too large, or that the real one lacks, and can choose the wrong order."], "structure": {"cell": {"a": 5.128, "c": 24.55}, "sites": [["Zr", "3a", 0, 0, 0], ["Zr", "6c", 0, 0, 0.1428], ["Cu", "6c", 0, 0, 0.3345], ["Zn", "3b", 0, 0, 0.5], ["Zn", "18h", 0.1641, 0.8359, 0.2517]], "relaxed_in": "r²SCAN", "starting_structure": "a calculated one from the Alexandria database"}, "values": {"filled_shells": {"Zr 4d": {"electrons_per_atom": 3.5, "centre_eV": -1.67, "lower_mark_eV": -5.5, "upper_mark_eV": -0.3}, "Cu 3d": {"electrons_per_atom": 9.8, "centre_eV": -3.28, "lower_mark_eV": -4.2, "upper_mark_eV": -2.5}, "Zn 3d": {"electrons_per_atom": 9.9, "centre_eV": -7.44, "lower_mark_eV": -8.0, "upper_mark_eV": -6.9}}, "states_at_the_fermi_level_per_eV_per_atom": 0.45, "mean_states_per_eV_per_atom_in_ranges_from_the_fermi_level": {"−1.5 to 0 eV": 0.6, "−0.3 to 0 eV": 0.47, "0 to 0.3 eV": 0.49, "0 to 1.5 eV": 0.39}, "shares_at_the_fermi_level_percent": {"Zr 4d": 59, "Cu 3d": 4, "Zn 3d": 2, "the rest": 35}, "states_at_the_fermi_level_per_eV_per_atom_of_its_element": {"Zr 4d": 1.07, "Cu 3d": 0.099, "Zn 3d": 0.013}}, "ground_state": {"method": "r²SCAN", "program": "our DFT code", "energy_above_hull_meV_per_atom": 18, "magnetic_order": "ferromagnetic"}, "notes_on_the_results": {"notes": ["Within 1.5 eV of the Fermi level the density of states, per eV and atom and averaged over about 0.1 eV, is highest (0.81) at −0.80 eV. It stays above half of that from −1.68 to +0.78 eV, which reaches beyond those 1.5 eV. Within 1.5 eV of the Fermi level it is lowest (0.22) at +0.95 eV."]}, "run_times": {"this_property": ["Our DFT code, r²SCAN single point with density of states (12 atoms, 8×8×8 k-mesh, 15×15×15 k-mesh for the density of states, spin-polarised): 77 s on 16 vCPUs (AMD EPYC)."]}}